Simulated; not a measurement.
{"formula": "ZrTiSbP", "space_group": "P6_3mc", "property": "relaxed structure and formation energy", "method": {"name": "r²SCAN", "program": "dft", "known_error": "On compounds other than oxides and halides in our tests, it missed measured formation enthalpies by 0.06 eV per atom and volumes by 1.6% on average. Its competing phases and elements may have used one too. Put on one zero, their energies agreed within 0.13 meV per atom in nine of ten, but about one magnetic run in fifty ended in another state."}, "notes": ["A learned potential took the relaxation's first steps, and DFT finished it. No distortion of lower symmetry was looked for, except any that an order of spins or orbitals brings, so the crystal may be unstable against one.", "The values with spin–orbit coupling rest on a further run, with no atom moved. All the others leave it out.", "The hull is built from a list of measured and predicted phases of these elements, in the same method. Most of those were relaxed by a learned potential and then loosely by DFT, which in a few left the potential's cell as it was.", "In our tests the cohesive energies of 22 transition metals missed by 0.4 eV per atom on average, and a compound carries its elements' errors in proportion.", "The states at the Fermi level are averaged over about 0.1 eV.", "Our list of phases has no other structure of this formula, so none was compared."], "values": {"formation_energy_eV_per_atom": -1.143, "energy_above_hull_meV_per_atom": 9, "cohesive_energy_eV_per_atom": 5.22, "band_gap_eV": 0.0, "states_at_fermi_level_per_eV_per_atom": 0.28, "unenhanced_sommerfeld_coefficient_mJ_per_K2_per_mol_of_atoms": 0.67, "density_g_per_cm3": 6.17, "volume_Å3_per_atom": 19.64, "magnetic_order": "none", "formation_energy_with_spin_orbit_eV_per_atom": -1.144, "band_gap_with_spin_orbit_eV": 0.0, "states_at_fermi_level_with_spin_orbit_per_eV_per_atom": 0.28, "dimensions_of_bonding": 3, "is_polar": true, "nearest_neighbours_Å": {"Ti–P": 2.47, "Zr–P": 2.59, "Ti–Sb": 2.82}, "neighbours": {"Zr": "3 P at 2.59 Å, 3 Sb at 2.96 Å, 3 Ti at 3.41 Å and 6 Zr at 3.74 Å", "Ti": "3 P at 2.47 Å, 3 Sb at 2.82 Å and 3 Zr at 3.41 Å", "Sb": "3 Ti at 2.82 Å and 3 Zr at 2.96 Å", "P": "3 Ti at 2.47 Å and 3 Zr at 2.59 Å [PTi₃Zr₃ octahedron, angles 85 to 98°]"}, "shortest_distances_of_other_pairs_Å": {"Ti–Ti": 3.74, "Sb–Sb": 3.74}, "lowest_mixture_of_other_formulas": [{"formula": "Ti2SbP", "space_group": "P6_3/mmc", "share_of_atoms": 0.5, "formation_energy_eV_per_atom": -1.015, "structure_is_from": "the Materials Project"}, {"formula": "Zr2SbP", "space_group": "P6_3/mmc", "share_of_atoms": 0.5, "formation_energy_eV_per_atom": -1.289, "structure_is_from": "the Materials Project"}], "energy_above_that_mixture_meV_per_atom": 9}, "structure": {"cell": {"a": 3.744, "c": 12.943}, "sites": [["Zr", "2b", "1/3", "2/3", 0], ["Ti", "2b", "1/3", "2/3", 0.2964], ["Sb", "2b", "1/3", "2/3", 0.6559], ["P", "2a", 0, 0, 0.3893]], "relaxed_in": "r²SCAN", "before_relaxation": {"source": "a calculated one from the Open Quantum Materials Database", "space_group": "P6_3mc", "cell": {"a": 3.745, "c": 12.994}, "sites": [["Zr", "2b", "1/3", "2/3", 0], ["Ti", "2b", "1/3", "2/3", 0.2973], ["Sb", "2b", "1/3", "2/3", 0.6566], ["P", "2a", 0, 0, 0.3891]]}}, "notes_on_the_results": {"notes": ["Through its 3 P, Zr shares edges with 3 Ti, and corners with 6 Zr (Zr–P–Zr 92°) and 3 Ti. Through its 3 P, Ti shares edges with 3 Zr, and corners with 3 Zr and 6 Ti (Ti–P–Ti 98°). That count leaves out Sb.", "The formation energy is relative to ω-Zr (lower in r²SCAN than its usual form), ω-Ti (lower in r²SCAN than its usual form), rhombohedral Sb and black P (measured enthalpies usually start from red P or else from white P, which lies higher).", "No lower state came from starting with parallel spins.", "It has no gap, as the valence and conduction bands overlap, by at least 0.68 eV.", "With spin–orbit coupling it has no gap, as the valence and conduction bands overlap by at least 0.64 eV. Without it there is none, as they overlap by at least 0.68 eV. The two overlaps come from different k-points, so a change in them needn't all be the coupling's."]}, "run_times": {"relaxation_and_ground_state": ["The learned potential PET-MAD, first guess at the structure, which DFT may not use (8 atoms): 11 s on 4 vCPUs (AMD EPYC).", "r²SCAN single point, 5 runs (8 atoms): from 10 s (300 k-points, light settings) to 17 s (676 k-points) on 4 vCPUs (AMD EPYC), summing to 70 s.", "r²SCAN relaxation (8 atoms, 300 k-points, 5 steps): 18 s on 4 vCPUs (AMD EPYC).", "r²SCAN single point with band energies, 3 runs (8 atoms, 363 k-points): from 15 s (bands at 21 k-points) to 25 s (bands at 124 k-points) on 4 vCPUs (AMD EPYC), summing to 58 s.", "r²SCAN single point with band energies (8 atoms, 363 k-points, bands at 388 k-points): 17 s on 16 vCPUs (AMD EPYC).", "r²SCAN single point with density of states (8 atoms, 192 k-points, 1,536-point k-mesh for the density of states): 18 s on 4 vCPUs (AMD EPYC).", "r²SCAN+SOC single point with density of states (8 atoms, 192 k-points, 1,536-point k-mesh for the density of states): 25 s on 16 vCPUs (AMD EPYC).", "r²SCAN+SOC single point with band energies (8 atoms, 192 k-points, bands at 10 k-points): 9 s on 16 vCPUs (AMD EPYC).", "Together these used 25 vCPU-minutes."]}}